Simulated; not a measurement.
{"series": "Core levels of the products of the adsorption of RuO4 on Ru(0001)", "what_changes": "how the surface is ended", "about": "These values are gathered from the members' own records, and the series may have further members that aren't given here. A pair of members is compared in the methods that have both. The methods disagree on it if two put it in opposite orders, each by more than any stated margin, and it's otherwise too close to tell if one is within that margin. Signs are counted likewise. A percentage is null where the mean size is within the margin. Agreement between methods doesn't show that they're right.", "quantities": [{"quantity": "Ru 3d5/2 binding energy from the Fermi level, in eV", "methods_and_checks": ["Plane-wave PAW DFT in VASP 6.6.1, as the difference of total energies with and without a core hole, corrected on a surface for the hole's periodic images. Each functional takes the same structure, which r²SCAN+rVV10 in our DFT code relaxed, mostly from a learned potential's proposal. Each element's binding energies are tied to one measured line, so the functionals' agreement on their size shows little, and it's their changes between members that test them. The runs have a frozen core, and on our test molecules r²SCAN's 2p shifts of Al, Si, P and S were on average 6 to 7% larger than all-electron PySCF's, by up to 0.6 eV, and some metals' were off by as large a share or more. A small shift whose initial- and final-state parts nearly cancel can be off by a larger one. A member with unlike atoms of an element gives the sort that its note names. Unless the quantity names an element, that atom can be of another element from one member to the next, as the one that binds comes first. Outside metals each face has its own zero, its vacuum level, so a change of binding energy between faces includes that of their potentials, and spectra wouldn't show it as it stands. Members can differ in their site and coverage, and their own records have the known errors."], "members": [{"member": "bare Ru(0001)", "note": "3d5/2 of Ru in O2Ru, bonded to 2 O, and to 2 Ru of the surface; its sort is unchecked against measurements", "r²SCAN": 281.15, "RPBE": 280.96, "PBEsol": 280.93}, {"member": "Ru(0001), with a full layer of H in fcc hollows", "note": "3d5/2 of Ru in HO4Ru, bonded to 4 O; its sort is unchecked against measurements", "r²SCAN": 282.83, "RPBE": 282.52, "PBEsol": 282.45}, {"member": "Ru(0001), with a quarter layer of O in hcp hollows (2×2)", "note": "3d5/2 of Ru in O2Ru, bonded to 2 O, and to 2 Ru of the surface; its sort is unchecked against measurements", "r²SCAN": 281.24, "RPBE": 281.02, "PBEsol": 280.99}], "agreement": {"margin": 0.1, "all methods": {"on_each_member's_sign": {"agree": 3, "disagree": 0}, "on_each_pair's_order": {"agree": 2, "disagree": 0, "too_close_to_tell": 1}}, "RPBE against r²SCAN": {"on_each_member's_sign": {"agree": 3, "disagree": 0}, "on_each_pair's_order": {"agree": 2, "disagree": 0, "too_close_to_tell": 1}, "mean_difference": -0.24, "mean_absolute_difference_as_percent_of_the_mean_size": 0.1, "mean_absolute_difference_in_changes_between_members_as_percent_of_their_mean_size": 7.1}, "PBEsol against r²SCAN": {"on_each_member's_sign": {"agree": 3, "disagree": 0}, "on_each_pair's_order": {"agree": 2, "disagree": 0, "too_close_to_tell": 1}, "mean_difference": -0.283, "mean_absolute_difference_as_percent_of_the_mean_size": 0.1, "mean_absolute_difference_in_changes_between_members_as_percent_of_their_mean_size": 9.5}}}, {"quantity": "shift from free RuO4's Ru bonded to 4 O, in eV", "methods_and_checks": ["Plane-wave PAW DFT in VASP 6.6.1, as the difference of total energies with and without a core hole, corrected on a surface for the hole's periodic images. Each functional takes the same structure, which r²SCAN+rVV10 in our DFT code relaxed, mostly from a learned potential's proposal. Each element's binding energies are tied to one measured line, so the functionals' agreement on their size shows little, and it's their changes between members that test them. The runs have a frozen core, and on our test molecules r²SCAN's 2p shifts of Al, Si, P and S were on average 6 to 7% larger than all-electron PySCF's, by up to 0.6 eV, and some metals' were off by as large a share or more. A small shift whose initial- and final-state parts nearly cancel can be off by a larger one. A member with unlike atoms of an element gives the sort that its note names. Unless the quantity names an element, that atom can be of another element from one member to the next, as the one that binds comes first. Outside metals each face has its own zero, its vacuum level, so a change of binding energy between faces includes that of their potentials, and spectra wouldn't show it as it stands. Members can differ in their site and coverage, and their own records have the known errors."], "members": [{"member": "bare Ru(0001)", "note": "3d5/2 of Ru in O2Ru, bonded to 2 O, and to 2 Ru of the surface; counted from free RuO4's Ru bonded to 4 O; its sort is unchecked against measurements", "r²SCAN": -9.45, "RPBE": -9.05, "PBEsol": -8.74}, {"member": "Ru(0001), with a full layer of H in fcc hollows", "note": "3d5/2 of Ru in HO4Ru, bonded to 4 O; counted from free RuO4's Ru bonded to 4 O; its sort is unchecked against measurements", "r²SCAN": -7.81, "RPBE": -7.52, "PBEsol": -7.37}, {"member": "Ru(0001), with a quarter layer of O in hcp hollows (2×2)", "note": "3d5/2 of Ru in O2Ru, bonded to 2 O, and to 2 Ru of the surface; counted from free RuO4's Ru bonded to 4 O; its sort is unchecked against measurements", "r²SCAN": -9.2, "RPBE": -8.84, "PBEsol": -8.56}], "agreement": {"margin": 0.1, "all methods": {"on_each_member's_sign": {"agree": 3, "disagree": 0}, "on_each_pair's_order": {"agree": 3, "disagree": 0}}, "RPBE against r²SCAN": {"on_each_member's_sign": {"agree": 3, "disagree": 0}, "on_each_pair's_order": {"agree": 3, "disagree": 0}, "mean_difference": 0.35, "mean_absolute_difference_as_percent_of_the_mean_size": 4.0, "mean_absolute_difference_in_changes_between_members_as_percent_of_their_mean_size": 6.7}, "PBEsol against r²SCAN": {"on_each_member's_sign": {"agree": 3, "disagree": 0}, "on_each_pair's_order": {"agree": 3, "disagree": 0}, "mean_difference": 0.597, "mean_absolute_difference_as_percent_of_the_mean_size": 6.8, "mean_absolute_difference_in_changes_between_members_as_percent_of_their_mean_size": 16.5}}}, {"quantity": "O 1s binding energy from the Fermi level, in eV", "methods_and_checks": ["Plane-wave PAW DFT in VASP 6.6.1, as the difference of total energies with and without a core hole, corrected on a surface for the hole's periodic images. Each functional takes the same structure, which r²SCAN+rVV10 in our DFT code relaxed, mostly from a learned potential's proposal. Each element's binding energies are tied to one measured line, so the functionals' agreement on their size shows little, and it's their changes between members that test them. The runs have a frozen core, and on our test molecules r²SCAN's 2p shifts of Al, Si, P and S were on average 6 to 7% larger than all-electron PySCF's, by up to 0.6 eV, and some metals' were off by as large a share or more. A small shift whose initial- and final-state parts nearly cancel can be off by a larger one. A member with unlike atoms of an element gives the sort that its note names. Unless the quantity names an element, that atom can be of another element from one member to the next, as the one that binds comes first. Outside metals each face has its own zero, its vacuum level, so a change of binding energy between faces includes that of their potentials, and spectra wouldn't show it as it stands. Members can differ in their site and coverage, and their own records have the known errors."], "members": [{"member": "bare Ru(0001)", "note": "1s of O, bonded to 3 Ru of the surface; its sort is unchecked against measurements", "r²SCAN": 530.22, "RPBE": 530.33, "PBEsol": 530.55}, {"member": "Ru(0001), with a full layer of H in fcc hollows", "note": "1s of O in HO4Ru, bonded to Ru, and to 3 Ru of the surface; its sort is unchecked against measurements", "r²SCAN": 530.77, "RPBE": 530.83, "PBEsol": 531.11}, {"member": "Ru(0001), with a quarter layer of O in hcp hollows (2×2)", "note": "1s of O, bonded to 3 Ru of the surface; its sort is unchecked against measurements", "r²SCAN": 529.97, "RPBE": 530.1, "PBEsol": 530.33}], "agreement": {"margin": 0.1, "all methods": {"on_each_member's_sign": {"agree": 3, "disagree": 0}, "on_each_pair's_order": {"agree": 3, "disagree": 0}}, "RPBE against r²SCAN": {"on_each_member's_sign": {"agree": 3, "disagree": 0}, "on_each_pair's_order": {"agree": 3, "disagree": 0}, "mean_difference": 0.1, "mean_absolute_difference_as_percent_of_the_mean_size": 0.0, "mean_absolute_difference_in_changes_between_members_as_percent_of_their_mean_size": 8.7}, "PBEsol against r²SCAN": {"on_each_member's_sign": {"agree": 3, "disagree": 0}, "on_each_pair's_order": {"agree": 3, "disagree": 0}, "mean_difference": 0.343, "mean_absolute_difference_as_percent_of_the_mean_size": 0.1, "mean_absolute_difference_in_changes_between_members_as_percent_of_their_mean_size": 3.8}}}, {"quantity": "shift from free RuO4's O bonded to Ru, in eV", "methods_and_checks": ["Plane-wave PAW DFT in VASP 6.6.1, as the difference of total energies with and without a core hole, corrected on a surface for the hole's periodic images. Each functional takes the same structure, which r²SCAN+rVV10 in our DFT code relaxed, mostly from a learned potential's proposal. Each element's binding energies are tied to one measured line, so the functionals' agreement on their size shows little, and it's their changes between members that test them. The runs have a frozen core, and on our test molecules r²SCAN's 2p shifts of Al, Si, P and S were on average 6 to 7% larger than all-electron PySCF's, by up to 0.6 eV, and some metals' were off by as large a share or more. A small shift whose initial- and final-state parts nearly cancel can be off by a larger one. A member with unlike atoms of an element gives the sort that its note names. Unless the quantity names an element, that atom can be of another element from one member to the next, as the one that binds comes first. Outside metals each face has its own zero, its vacuum level, so a change of binding energy between faces includes that of their potentials, and spectra wouldn't show it as it stands. Members can differ in their site and coverage, and their own records have the known errors."], "members": [{"member": "bare Ru(0001)", "note": "1s of O, bonded to 3 Ru of the surface; counted from free RuO4's O bonded to Ru; its sort is unchecked against measurements", "r²SCAN": -4.05, "RPBE": -3.96, "PBEsol": -3.69}, {"member": "Ru(0001), with a full layer of H in fcc hollows", "note": "1s of O in HO4Ru, bonded to Ru, and to 3 Ru of the surface; counted from free RuO4's O bonded to Ru; its sort is unchecked against measurements", "r²SCAN": -3.54, "RPBE": -3.48, "PBEsol": -3.28}, {"member": "Ru(0001), with a quarter layer of O in hcp hollows (2×2)", "note": "1s of O, bonded to 3 Ru of the surface; counted from free RuO4's O bonded to Ru; its sort is unchecked against measurements", "r²SCAN": -4.14, "RPBE": -4.04, "PBEsol": -3.79}], "agreement": {"margin": 0.1, "all methods": {"on_each_member's_sign": {"agree": 3, "disagree": 0}, "on_each_pair's_order": {"agree": 2, "disagree": 0, "too_close_to_tell": 1}}, "RPBE against r²SCAN": {"on_each_member's_sign": {"agree": 3, "disagree": 0}, "on_each_pair's_order": {"agree": 2, "disagree": 0, "too_close_to_tell": 1}, "mean_difference": 0.0833, "mean_absolute_difference_as_percent_of_the_mean_size": 2.1, "mean_absolute_difference_in_changes_between_members_as_percent_of_their_mean_size": 6.7}, "PBEsol against r²SCAN": {"on_each_member's_sign": {"agree": 3, "disagree": 0}, "on_each_pair's_order": {"agree": 2, "disagree": 0, "too_close_to_tell": 1}, "mean_difference": 0.323, "mean_absolute_difference_as_percent_of_the_mean_size": 8.3, "mean_absolute_difference_in_changes_between_members_as_percent_of_their_mean_size": 16.7}}}, {"quantity": "shift from the substrate's own line, of a surface atom that the species has changed, in eV", "methods_and_checks": ["Plane-wave PAW DFT in VASP 6.6.1, as the difference of total energies with and without a core hole, corrected on a surface for the hole's periodic images. Each functional takes the same structure, which r²SCAN+rVV10 in our DFT code relaxed, mostly from a learned potential's proposal. Each element's binding energies are tied to one measured line, so the functionals' agreement on their size shows little, and it's their changes between members that test them. The runs have a frozen core, and on our test molecules r²SCAN's 2p shifts of Al, Si, P and S were on average 6 to 7% larger than all-electron PySCF's, by up to 0.6 eV, and some metals' were off by as large a share or more. A small shift whose initial- and final-state parts nearly cancel can be off by a larger one. A member with unlike atoms of an element gives the sort that its note names. Unless the quantity names an element, that atom can be of another element from one member to the next, as the one that binds comes first. Outside metals each face has its own zero, its vacuum level, so a change of binding energy between faces includes that of their potentials, and spectra wouldn't show it as it stands. Members can differ in their site and coverage, and their own records have the known errors."], "members": [{"member": "bare Ru(0001)", "note": "3d5/2 of surface Ru bonded to 9 Ru, and to O of the species; its sort is unchecked against measurements", "r²SCAN": 0.01, "RPBE": -0.01, "PBEsol": 0.0}, {"member": "Ru(0001), with a full layer of H in fcc hollows", "note": "3d5/2 of surface Ru bonded to 2 H and 9 Ru, and to O of the species; its sort is unchecked against measurements", "r²SCAN": -0.07, "RPBE": -0.07, "PBEsol": -0.07}, {"member": "Ru(0001), with a quarter layer of O in hcp hollows (2×2)", "note": "3d5/2 of surface Ru bonded to 9 Ru, and to O of the species; its sort is unchecked against measurements", "r²SCAN": -0.02, "RPBE": -0.03, "PBEsol": -0.02}], "agreement": {"margin": 0.1, "all methods": {"on_each_member's_sign": {"agree": 0, "disagree": 0, "too_close_to_tell": 3}, "on_each_pair's_order": {"agree": 0, "disagree": 0, "too_close_to_tell": 3}}, "RPBE against r²SCAN": {"on_each_member's_sign": {"agree": 0, "disagree": 0, "too_close_to_tell": 3}, "on_each_pair's_order": {"agree": 0, "disagree": 0, "too_close_to_tell": 3}, "mean_difference": -0.01, "mean_absolute_difference_as_percent_of_the_mean_size": null, "mean_absolute_difference_in_changes_between_members_as_percent_of_their_mean_size": null}, "PBEsol against r²SCAN": {"on_each_member's_sign": {"agree": 0, "disagree": 0, "too_close_to_tell": 3}, "on_each_pair's_order": {"agree": 0, "disagree": 0, "too_close_to_tell": 3}, "mean_difference": -0.00333, "mean_absolute_difference_as_percent_of_the_mean_size": null, "mean_absolute_difference_in_changes_between_members_as_percent_of_their_mean_size": null}}}]}